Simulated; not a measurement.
{"what": "Modifying a surface, as before an etch: OH replaced by Cl, on Ge(100)-(2×1), with one OH and one H on each dimer, and every OH on the same side of the row", "coverage": "3 exchanges in the cell, which is 2.3 per nm², or 3/8 for each (1×1) cell of the unreconstructed face", "series": "The coverage changes, through 1, 2, 3 and 4 in the cell.", "method": "Plane-wave PAW DFT in our DFT code, with a smooth cutoff centred on 570 eV, a Γ-centred 3×3 mesh, a dipole correction, and Gaussian smearing of 0.02 eV, extrapolated to zero. Slabs and gases were relaxed in r²SCAN+rVV10. RPBE, rev-vdW-DF2 and HSE06 are single points on the r²SCAN+rVV10 structures and lattice, and of those only rev-vdW-DF2 has dispersion. The cell keeps the untreated lattice, so a modified layer can be strained. Energies have no zero-point, thermal or spin–orbit terms, and none is a barrier. Each slab's energy had a search for lower electronic states, spin-polarised ones included (a lighter one in HSE06). Each gas is the lowest of a few shapes, in each functional's own lowest spin, which needn't be the measured ground state.", "starting_surface": "Ge₅₆H₂₄O₄, over 128.0 Å². The slab was cut from the bulk crystal, with 7 atomic layers and an H-capped back. The lowest 2 layers and their H are held. The best arrangements from annealing with the learned potential PET-MAD-S were at most 0.01 eV lower in DFT.", "search": "Basin hopping with short anneals, on the learned potentials PET-MAD-XS and PET-MAD-S (1.6), which have no spin, tried 5,016 structures, with the added atoms on the surface, in its bonds and beneath it. The lowest structures on like materials and with other added elements were also tried here, first on a learned potential. The surface's own atoms could move, but none was added or lost beyond the exchange, which fixes only the net composition. A structure didn't count if a molecule had come off (but for a hydride that hydrogen bonds hold), if two like added atoms had bonded, if one lay among the held atoms, or if it stood over 6 Å above the starting top. Nor did one in which another OH had come apart, though that can be downhill by itself. DFT calculated 16 of them and relaxed 5, with PET-MAD-S choosing the optimiser's steps. The lowest in this cell needn't be the real surface's form, nor one that it can reach.", "known_errors": "This kind's check against measurements passed for structures, and missed for energies and levels. In r²SCAN+rVV10, 25 bond lengths of adatoms on metals, Si and Ge were off by a mean 1.3% (0.03 Å), and the commonest site was right in all 30 layers, though for I on Ni(100) the lowest structure was a rebuilt one, and not the measured overlayer. It overbound H, O, Cl and I on metals by a mean 12% of the bond to the free atom (0.41 eV in 14 cases, against a mark of 8%), and by 28% in the four with a halogen. On those 14, rev-vdW-DF2 erred by 12% and RPBE by 5%. They take the lowest calculated coverage, which can be below the measured one. In r²SCAN+rVV10, eight changes of a work function, ionisation energy or electron affinity were off by a mean 38% (0.51 eV, against a mark of 25%), and 11 of 12 measured signs were right. The largest error was 87% (2.6 eV), for O on diamond, where the search found a rebuilt layer that the real surface needn't have. No binding energy was checked on a semiconductor. Against nine measured enthalpies of reactions among main-group gases, the bare electronic energies were off by a mean 2% (0.16 eV) in r²SCAN+rVV10, 8% in RPBE, 5% in rev-vdW-DF2 and 2% in HSE06. Against four of tungsten's fluorides, which also lack spin–orbit coupling, r²SCAN+rVV10 overbound by a mean 7% (0.9 eV). Removal energies haven't been checked against measurements, and aren't etch rates. They can jump by several eV between coverages, with how well the hole heals. Of about 1,600 whose remaining atoms another calculation also reached, a fifth were over 10% lower with the rest in its lowest known form. RPBE's removal energies can be far below the others'. In one test each on Si, TiN and HfO₂, relaxing the slabs in RPBE at its own volume raised them by 1, 5 and 19% (up to 0.65 eV), which closed under a fifth of that difference. A second search, twice as hard and from another seed, ended over 0.05 eV a cell above or below the first in 3 of 78 plain overlayers, and in 33 of 76 rebuilt layers. Those 33 differed by a median 3% of the mean reaction energy (0.04 eV), and four by over 10%. On the same structures and one k-point, VASP differed from our DFT code by a mean 0.7% in both 173 reaction energies (0.01 eV) and 100 removal energies (0.03 eV).", "lowest_structure_in_r²SCAN+rVV10": "The added atoms lie on the surface, and break none of its back bonds.", "reaction_energies_eV (negative is downhill)": [{"reaction": "OH(surface) + HCl(g) → Cl(surface) + H₂O(g)", "mean_from_the_starting_surface": {"r²SCAN+rVV10": -0.61, "RPBE": -0.55, "rev-vdW-DF2": -0.6, "HSE06": -0.61}, "methods_on_its_sign": "they agree", "mean_from_2_to_3_in_the_cell": {"r²SCAN+rVV10": -0.59, "RPBE": -0.47, "rev-vdW-DF2": -0.54, "HSE06": -0.58}}, {"reaction": "OH(surface) + 1/2 Cl₂(g) → Cl(surface) + 1/2 O₂(g) + 1/2 H₂(g)", "mean_from_the_starting_surface": {"r²SCAN+rVV10": 0.92, "RPBE": 0.9, "rev-vdW-DF2": 0.96, "HSE06": 1.03}, "methods_on_its_sign": "they agree"}], "taking_off_an_atom": {"about": "The energy to take one atom of the surface into the gas, alone or with ligands from within 5 Å. PET-MAD-S ranked up to 12 unlike atoms that have enough within that reach, mostly with only their own and the nearest others, and DFT relaxed what the easiest of those left behind. That had no further search, so each value is an upper bound on its reaction's energy in this cell. A lone atom was taken from a modified site. Bonds and moves are net changes, since a like atom can drop into the hole. Only these products were tried.", "from_this_surface": [{"leaves_as": "GeCl(g)", "its_unpaired_electrons_in_r²SCAN+rVV10": 1, "energy_eV": {"r²SCAN+rVV10": 4.87, "RPBE": 3.49, "rev-vdW-DF2": 4.09, "HSE06": 4.65}, "methods_on_the_sign": "they agree", "bonds_cut": {"Ge–Ge": 3}, "its_ligands": "It had 1 of its 1 ligand already. For this product no atom was tried with its neighbours' ligands, which could cost less.", "atoms_tried": 3, "largest_move_of_the_rest_Å": 1.57}, {"leaves_as": "GeCl₂(g)", "its_unpaired_electrons_in_r²SCAN+rVV10": 0, "energy_eV": {"r²SCAN+rVV10": 3.84, "RPBE": 2.25, "rev-vdW-DF2": 2.89, "HSE06": 3.46}, "methods_on_the_sign": "they agree", "bonds_cut": {"Ge–Ge": 3, "Ge–H": 1, "Ge–Cl": 2}, "net_bonds_gained_by_the_rest": {"Ge–H": 1}, "its_ligands": "It had none of its 2 ligands, and took 2 from other atoms.", "atoms_tried": 4, "largest_move_of_the_rest_Å": 2.68}], "from_the_starting_surface": [{"leaves_as": "GeH(g)", "its_unpaired_electrons_in_r²SCAN+rVV10": 1, "energy_eV": {"r²SCAN+rVV10": 5.63, "RPBE": 4.4, "rev-vdW-DF2": 4.88, "HSE06": 5.51}, "methods_on_the_sign": "they agree", "bonds_cut": {"Ge–Ge": 3}, "its_ligands": "It had 1 of its 1 ligand already. For this product no atom was tried with its neighbours' ligands, which could cost less.", "atoms_tried": 2, "largest_move_of_the_rest_Å": 1.67}]}, "the_modified_layer": {"about": "All in r²SCAN+rVV10, as means over each group. For the surface's own atoms, two numbers are the values before and after the modification. Bonds are judged by distance. A back bond joins two of the starting surface's atoms, other than H and terminal groups, and counts as broken once it's 25% longer or another atom has gone into it. ICOHP (more negative for a stronger covalent bond, and not a bond energy) and the bond order ICOBI come from our DFT code's own, still provisional projection, and compare only between bonds of the same elements. Bader's charges are left out where their basins are in doubt. Löwdin's depend on the projection, and show only trends.", "added_atoms": [{"atoms": "3 Cl, bonded to 1 Ge", "height_over_those_Å": 2.05, "Bader_charge_e": -0.55, "Löwdin_charge_e": -0.25, "Cl–Ge": {"length_Å": 2.179, "ICOHP_eV": -6.19, "ICOBI": 0.87}}], "lowest_and_highest_added_atom_over_the_starting_top_Å": [-0.14, -0.13], "mean_distance_to_the_nearest_like_added_atom_Å": {"Cl": 3.98}, "the_surface's_atoms": [{"atoms": "3 Ge, bonded to 1 Cl of the added atoms", "rise_Å": -0.06, "Bader_charge_e": [0.53, 0.47], "change_of_Löwdin_charge_e": -0.07, "back_bonds_an_atom": {"before": 3.0, "kept": 3.0}, "kept_back_bonds": {"to": "Ge", "length_Å": [2.469, 2.47], "ICOHP_eV": [-5.09, -5.02], "ICOBI": [0.861, 0.847]}}], "broken_back_bonds_in_the_cell": 0}, "levels_eV": {"about": "The edges are the highest filled and lowest empty levels on the mesh, from the vacuum over the top face. The whole slab's are often states of its untreated back, so the upper half's take only levels with a third or more of their weight above about the starting slab's middle, and can jump by 1 eV or more as a level crosses that share. They are a thin slab's, which may be surface states, and aren't the bulk's ionisation energy or electron affinity.", "edges": {"r²SCAN+rVV10": {"before": {"whole_slab": [-5.06, -3.68], "upper_half": [-5.06, -3.68]}, "after": {"whole_slab": [-5.75, -4.36], "upper_half": [-5.75, -4.36]}}, "HSE06": {"before": {"whole_slab": [-5.29, -3.54], "upper_half": [-5.29, -3.54]}, "after": {"whole_slab": [-5.97, -4.2], "upper_half": [-5.97, -4.2]}}}, "rise_of_the_vacuum_level_over_the_held_atoms'_potential": {"r²SCAN+rVV10": 0.69, "RPBE": 0.68, "rev-vdW-DF2": 0.66, "HSE06": 0.68}}, "other_structures": {"others_that_r²SCAN+rVV10_relaxed_to_within_0.01_to_0.2_eV_a_cell": 2, "some_with_other_sites_or_bonds (which needn't be the next lowest)": [{"r²SCAN+rVV10_energy_above_this_one_eV_a_cell": 0.58, "added_atoms": "2 Cl bonded to 1 Ge; 1 Cl bonded to 2 Ge. Broken bonds of the surface's own: 1."}]}, "structure": {"about": "Relaxed in r²SCAN+rVV10, in Cartesian Å, and without its 56 deepest atoms.", "cell": [[11.313, 0.0, 0.0], [0.0, 11.313, 0.0], [0.0, 0.0, 31.0]], "added": ["Cl 5.49 11.23 13.25", "Cl 2.83 2.82 13.24", "Cl 8.47 8.48 13.24"], "others": ["H 3.41 9.10 13.30", "O 2.80 8.47 12.89", "H 11.14 5.82 12.73", "H 0.15 11.19 12.73", "H 8.34 2.99 12.73", "H 5.79 5.53 12.72", "Ge 0.53 10.79 11.30", "Ge 6.19 5.13 11.30", "Ge 7.96 3.38 11.29", "Ge 10.80 6.17 11.28", "Ge 2.31 9.02 11.26", "Ge 9.03 7.94 11.21", "Ge 3.34 2.32 11.19", "Ge 5.11 0.52 11.19", "Ge 1.34 7.14 10.02", "Ge 7.03 1.51 10.02", "Ge 9.81 4.33 10.01", "Ge 10.00 9.85 10.01", "Ge 7.13 6.98 10.00", "Ge 4.34 4.20 10.00", "Ge 1.45 1.32 9.99", "Ge 4.16 9.96 9.95"]}, "beyond_DFT": {"method": "The RPA is exact exchange and the random-phase approximation's correlation on PBEsol's orbitals, in our DFT code, as single points without spin on the r²SCAN+rVV10 structures, and rSE adds renormalised single excitations. The slabs have one shifted k-point, or 2×2 where that needed a large correction, and 10 Å or more of vacuum, and the response a cutoff of 200 eV, with our DFT code's own corrections for the mesh and that cutoff. A 2×2 mesh moved three such energies by at most 2%, and six with large corrections by 1 to 22% (about 0.02 eV at most). 400 eV moved three on Si(100) by about 1%. These values haven't been checked against measurements.", "k_mesh": "1×1", "reaction": "OH(surface) + HCl(g) → Cl(surface) + H₂O(g)", "mean_from_the_starting_surface_eV": {"RPA": -0.6, "RPA+rSE": -0.51}}, "run_times": ["r²SCAN+rVV10 relaxation of the starting surface in our DFT code, with other functionals' single points (84 atoms): 791 s on 16 vCPUs (AMD EPYC).", "r²SCAN+rVV10 relaxations of a gas in our DFT code, with other functionals' single points, 8 runs (2 to 3 atoms): 29 to 800 s each on 8 vCPUs (AMD EPYC).", "r²SCAN+rVV10 relaxations with the treatment undone, in our DFT code (84 atoms): 1,196 s on 16 vCPUs (AMD EPYC 9755).", "r²SCAN+rVV10 relaxations of the surfaces that products leave behind, in our DFT code, with other functionals' single points (82 atoms): 9,849 s on 16 vCPUs (Intel Xeon).", "HSE06 single points in our DFT code, from r²SCAN+rVV10's states, 2 runs (81 to 84 atoms): 111 to 135 s each on one H100.", "basin hopping on the learned potentials PET-MAD-XS and PET-MAD-S (1.6), 2 runs (81 atoms): 715 to 717 s each on 16 vCPUs (Intel Xeon).", "r²SCAN+rVV10 relaxations of a coverage's candidates in our DFT code, with other functionals' single points (81 atoms): 5,540 s on 16 vCPUs (Intel Xeon).", "relaxations with a learned potential, and not DFT, 2 runs (81 atoms): 1 s each on one shared H100.", "r²SCAN+rVV10 relaxations of the surfaces that products leave behind, in our DFT code, with other functionals' single points (79 atoms): 5,998 s on 32 vCPUs (AMD EPYC).", "the RPA on PBEsol's orbitals, in our DFT code, 4 runs (2 to 84 atoms): 12 to 59 s each on one H100."]}